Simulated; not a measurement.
{"formula": "CaTa2O(P4O13)(P2O7)", "space_group": "C2/m", "property": "spin–orbit splittings at the band edges", "method": {"name": "r²SCAN with spin–orbit coupling", "program": "dft", "known_error": "In our tests on 11 semiconductors with no atom heavier than tellurium, r²SCAN's split-off energies were typically 5% under the measured ones (in Carrier and Wei, arXiv:cond-mat/0403409), while its gaps are usually too narrow, and its spin splittings have had only one test against measurement (Sakano et al., arXiv:1205.3005)."}, "notes": ["The bands, and so the gap, were made self-consistent with spin–orbit coupling, with no atom moved.", "The crystal has an inversion, which with time reversal keeps every level twofold, so no band's spins are split.", "Coordinates of k are in the reciprocal axes of the conventional cell.", "The remaining notes are on the crystal's structure and ground state.", "In a wide-gap oxide of Ti, V, Nb, Ta, Mo or W, the gap in r²SCAN is typically 0 to 15% below the measured edge of absorption, by our tests."], "values": {"r²SCAN_gap_without_the_coupling_eV": 3.72, "r²SCAN_gap_with_the_coupling_eV": 3.68, "valence_top_at": "zone-boundary point k = (0, 0, 0.5)", "conduction_bottom_at": "zone-boundary point k = (0, 0, 0.5)", "valence_spin_splitting_meV": 0, "valence_spin_splitting_coefficient_α_eV_Å": 0, "conduction_spin_splitting_meV": 0, "conduction_spin_splitting_coefficient_α_eV_Å": 0}, "structure": {"cell": {"a": 13.312, "b": 10.642, "c": 12.413, "beta": 96.08}, "sites": [["Ca", "4i", 0.2248, 0, 0.6334], ["Ta", "4g", 0, 0.2444, 0], ["Ta", "4i", 0.2867, 0, 0.3209], ["P", "4i", 0.1403, 0, 0.9088], ["P", "4i", 0.3434, 0, 0.043], ["P", "8j", 0.0597, 0.2644, 0.6027], ["P", "8j", 0.1108, 0.2399, 0.267], ["O", "4h", 0, 0.3321, 0.5], ["O", "4i", 0.1265, 0, 0.7896], ["O", "4i", 0.2595, 0, 0.9428], ["O", "4i", 0.2779, 0, 0.4601], ["O", "4i", 0.2974, 0, 0.1463], ["O", "8j", 0.0245, 0.1956, 0.3385], ["O", "8j", 0.0573, 0.2386, 0.1497], ["O", "8j", 0.0943, 0.3815, 0.9722], ["O", "8j", 0.0988, 0.1161, 0.9647], ["O", "8j", 0.1014, 0.3701, 0.6764], ["O", "8j", 0.1306, 0.1702, 0.5689], ["O", "8j", 0.1518, 0.364, 0.2991], ["O", "8j", 0.185, 0.1312, 0.2774]], "relaxed_in": "r²SCAN", "starting_structure": "a guess, made by putting other elements into another crystal's structure, and relaxing or resizing it with learned potentials"}, "ground_state": {"method": "r²SCAN", "program": "dft", "energy_above_hull_meV_per_atom": 0, "magnetic_order": "none"}, "notes_on_the_results": {"notes": ["Without the coupling, neither edge is a threefold level that lies clear of the other bands, so no split-off energy is given."]}, "run_times": {"this_property": ["r²SCAN+SOC single point with band energies (60 atoms, 16 k-points, with a search for the band edges over many further k-points): 60 s on 16 vCPUs (AMD EPYC)."]}}